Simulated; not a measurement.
{"formula": "CaMg2Ti2O7", "space_group": "Cmc2_1", "property": "lattice thermal conductivity", "of": {"temperature_K": 600}, "method": {"name": "the phonons' Boltzmann equation with three-phonon, four-phonon and isotope scattering, and wave-like tunnelling between branches, on forces from r²SCAN", "program": "The DFT code, phono3py 4.13 and FourPhonon 1.3, with our own scripts for the force constants", "known_error": "In our test of r²SCAN near 300 K on 7 crystals with such strongly damped phonons, it was typically a factor of 1.4 from the measured value, and mostly too low."}, "notes": ["The crystal is taken as perfectly ordered, and any mixing of its elements on one kind of site, as in a solid solution, would usually lower the conductivity, and greatly if their masses differ widely.", "The conductivity is a mean over directions, for the perfect lattice as it is at 0 K, whether or not that survives to this temperature.", "The force constants were fitted to the forces in 70 randomly displaced supercells, with Born charges found by perturbation theory with r²SCAN.", "The strongest bonds set the cubic forces' share, which says little of a loosely held atom.", "The carriers' medians are weighted by the heat that each mode carries, and that of the free path needn't be the product of the other two. These medians follow whichever modes still carry the heat, so more scattering can raise them.", "Branches are counted from the lowest at each wavevector.", "The phonons' mesh has 294 wavevectors, and a listed mode's share of the heat is that of all its equivalent wavevectors together. The modes nearest Γ also stand for the longer waves that the mesh misses, so their shares, and those of the lowest frequencies, depend on the mesh. The four-phonon rates are sampled at random, so the lifetime and share of a mode that is scattered mostly that way can be far off.", "Tunnelling between branches is in the conductivity, and is left out of the shares of the heat and of the medians.", "An element's sites are numbered in the order in which the structure lists them.", "Wavevectors q are in the reciprocal axes of the conventional cell.", "The remaining notes are on the crystal's structure and ground state.", "In a wide-gap oxide of Ti, V, Nb, Ta, Mo or W, the gap in r²SCAN is typically 0 to 15% below the measured edge of absorption, by our tests."], "caution": "Some of these results are doubtful; see the notes after them.", "structure": {"cell": {"a": 17.934, "b": 5.277, "c": 5.393}, "sites": [["Ca", "4a", 0, 0.2367, 0], ["Mg", "8b", 0.1943, 0.2155, 0.114], ["Ti", "8b", 0.109, 0.2531, 0.5596], ["O", "4a", 0, 0.329, 0.5679], ["O", "8b", 0.0895, 0.0548, 0.2451], ["O", "8b", 0.1279, 0.4316, 0.8657], ["O", "8b", 0.2092, 0.1479, 0.4969]], "relaxed_in": "r²SCAN", "starting_structure": "a calculated one from the Open Quantum Materials Database"}, "values": {"conductivity_W_per_m_K": 2.7, "conductivity_by_axis_W_per_m_K": {"a": 2.6, "b": 2.9, "c": 2.6}, "isotopically_pure_conductivity_W_per_m_K": 2.7, "conductivity_in_100_nm_grains_W_per_m_K": 2.5, "conductivity_by_axis_within_one_100_nm_grain_W_per_m_K": {"a": 2.3, "b": 2.8, "c": 2.5}, "frequency_below_which_heat_is_carried_in_100_nm_grains_cm-1": {"50%": 92, "90%": 323}, "percent_of_heat_by_the_lowest_three_branches_in_100_nm_grains": 67, "lattice_thermal_diffusivity_mm2_per_s": 0.76, "isochoric_heat_capacity_MJ_per_m3_K": 3.61, "heat_carriers": {"median_free_path_nm": 9.2, "median_speed_km_per_s": 4.2, "median_lifetime_ps": 1.8, "percent_of_heat_capacity_that_carries_half_the_heat": 0.39}, "frequency_below_which_heat_is_carried_cm-1": {"50%": 82, "90%": 298}, "percent_of_heat_by_frequency_cm-1": {"0 to 50": 23, "50 to 100": 41, "100 to 150": 12, "150 to 200": 5, "200 to 250": 5, "250 to 300": 3, "300 to 350": 3, "350 to 400": 2, "400 to 450": 1, "over 450": 4}, "percent_of_heat_by_branch": {"1": 22, "2": 32, "3": 17, "4": 2, "5": 2, "6": 2, "7 to 72": 23}, "modes_that_carry_the_most_heat": [{"branch": 2, "at": "q = (1/3, 0, 0)", "equivalent_wavevectors": 2, "frequency_cm-1": 33, "speed_km_per_s": 5.2, "lifetime_ps": 19, "percent_of_heat": 5.4}, {"branch": 1, "at": "q = (1/3, 0, 0)", "equivalent_wavevectors": 2, "frequency_cm-1": 31, "speed_km_per_s": 5.0, "lifetime_ps": 20, "percent_of_heat": 5.3}, {"branch": 2, "at": "q = (0, 1/7, 0)", "equivalent_wavevectors": 2, "frequency_cm-1": 46, "speed_km_per_s": 5.0, "lifetime_ps": 9.1, "percent_of_heat": 4.3}, {"branch": 2, "at": "q = (0, 0, 1/7)", "equivalent_wavevectors": 2, "frequency_cm-1": 45, "speed_km_per_s": 4.8, "lifetime_ps": 9.2, "percent_of_heat": 3.8}, {"branch": 3, "at": "q = (1/3, 0, 0)", "equivalent_wavevectors": 2, "frequency_cm-1": 53, "speed_km_per_s": 8.3, "lifetime_ps": 5.1, "percent_of_heat": 3.8}, {"branch": 2, "at": "q = (0, 1/7, 1/7)", "equivalent_wavevectors": 4, "frequency_cm-1": 64, "speed_km_per_s": 4.8, "lifetime_ps": 4.7, "percent_of_heat": 3.2}, {"branch": 3, "at": "q = (1/3, 0, 1/7)", "equivalent_wavevectors": 4, "frequency_cm-1": 94, "speed_km_per_s": 7.5, "lifetime_ps": 1.9, "percent_of_heat": 3.1}, {"branch": 3, "at": "q = (0, 0, 1/7)", "equivalent_wavevectors": 2, "frequency_cm-1": 77, "speed_km_per_s": 8.0, "lifetime_ps": 2.2, "percent_of_heat": 2.5}], "heat_capacity_weighted_anharmonic_linewidth_percent_of_frequency": 7.7, "cubic_forces_at_classical_thermal_displacements_percent_of_harmonic": 20, "four_phonon_percent_of_heat_carrying_phonons_scattering": 16, "tunnelling_percent_of_conductivity": 53}, "ground_state": {"method": "r²SCAN", "program": "dft", "energy_above_hull_meV_per_atom": 51, "magnetic_order": "none"}, "notes_on_the_results": {"notes": ["The conductivity would be 9% higher without four-phonon scattering, and 1% lower in the relaxation-time approximation.", "Our own correction for the longest sound waves, which phono3py's mesh samples poorly, gives 8% of the conductivity.", "The grains' walls are taken to scatter every phonon. The conductivity in grains includes 1.5 W/(m K) of tunnelling, which was calculated again with the walls' scattering added to the modes' widths. The values by axis within one grain include tunnelling.", "Tunnelling isn't calculated again for the mean values without four-phonon scattering and with one isotope of each element, but is held at 1.5 W/(m K).", "By the fitted force constants, the lowest optical mode at Γ is 113 cm⁻¹, moving the atoms mostly along b, with 89% of its kinetic energy on Ti; and the lowest mode of the waves that double the cell, at the zone-boundary point q = (1, 0, 0), is 78 cm⁻¹, moving the atoms mostly along c, with 42% of its kinetic energy on Ti, 31% on O (12% on O3 and 10% on O2) and 21% on Ca. A mode can be low because its atoms are heavy, so these shares needn't show which atom is held most loosely.", "At 600 K its phonons are strongly damped. Heat then also shifts their frequencies, which is left out, and can change the value by a third or more.", "A separate calculation of its harmonic spectrum, by frozen waves, found no imaginary mode at its own wavevectors."]}, "run_times": {"this_property": ["Drawing of randomly displaced supercells: 4 s on 4 vCPUs (AMD EPYC).", "r²SCAN single point, 68 runs: from 5 s (96 atoms, 4 k-points) to 63 s (120 atoms, 2×2×2 k-mesh) on 16 vCPUs, summing to 22 min.", "r²SCAN single point, 6 runs (72 atoms, 4 k-points): 23 to 24 s each on 4 vCPUs (Intel Xeon), summing to 2.4 min.", "r²SCAN DFPT permittivity and Born charges with their ground state (24 atoms, 36 k-points, further k-points of its own for the field's response): 35 s on 16 vCPUs (Intel Xeon).", "phono3py and FourPhonon, phonon Boltzmann transport with three-phonon scattering and randomly sampled four-phonon processes, after a fit of force constants to given forces (24 atoms, 294 three-phonon q-points): 6.6 min on 16 vCPUs (Intel Xeon).", "Together these used 7.8 vCPU-hours."]}}